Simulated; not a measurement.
{"material": "amorphous SiO₂/largely crystalline HfO₂ with an oxide layer of 50% La and 50% U", "family": "dipole layers between amorphous silica and largely crystalline hafnia", "design": {"dopant": "U", "codopant": "La", "share": 50}, "added_cations_1e14_per_cm2": {"La": 3.63, "U": 3.63}, "method": "Learned potentials made this structure. NEP89 quenched the two films, and PET-MAD relaxed them, and then, with every mass set to 25 u, melted the middle of the stack at 5000 K, held it at 3200 K for 4.5 ps, cooled it to 1400 K in 9 ps and then to 100 K, and relaxed it. r²SCAN at 500 eV (PAW, Γ point, dipole correction) then relaxed it for up to 12 steps, towards 0.12 eV/Å. Atoms tagged 0 stayed where the potentials put them, and those tagged 2 moved as one body. The undoped stacks' and crystalline oxides' values were calculated beforehand in the DFT code, with the same PAW files. A threshold shift is the vacuum step of a blank, which is the same stack with a layer of HfO₂, less this stack's.", "check_against_measurements": "This method missed its check: for six elements, differences between mean shifts were 0.32 V off, where 0.25 was allowed and predicting no change gives 0.44. That supports a large change's direction, and not its size. The other quantities are unchecked. No measured shift was compared for U.", "limits": "There is no silicon channel, gate metal or fixed charge, and the layer was put at the interface by hand. The potentials have no explicit long-range electrostatics. PET-MAD's energies favour large dipoles more than r²SCAN's do, so it probably exaggerates differences between layers. The slab's free faces can set its gap. The melt's height is fixed by an assumed volume for each oxide, which the added thickness mostly repeats.", "note": "This is one small glass. Its step scatters from glass to glass by 0.6 to 1.2 V, depending on the layer, so only the mean of many is a prediction. A state's shares are as the DFT code divides it among the atoms, and another division would give other shares.", "zero_of_the_shifts": "The blank only adds HfO₂ to HfO₂, which should shift nothing, yet its vacuum step lies 0.26 ± 0.05 V from that of the stack with no layer, for an unknown cause. So the zero of these shifts is unsure by about that much, and those from the blank were mostly more negative than the measured ones.", "threshold_shift_of_all_cells_V": {"mean": -0.339, "standard_error": 0.064, "cells": 125, "mean_from_the_stack_with_no_layer": -0.081}, "r2SCAN": {"vacuum_step_hafnia_less_silica_eV": -1.742, "slab_gap_eV": 1.619, "highest_filled_state_shares": {"O": 0.93, "Si": 0.0, "Hf": 0.05, "La": 0.0, "U": 0.01}, "lowest_empty_state_shares": {"O": 0.08, "Si": 0.0, "Hf": 0.0, "La": 0.0, "U": 0.92}, "threshold_shift_V": 0.198, "largest_force_left_eV_per_angstrom": 0.093, "dopants": {"La": {"effective_coordination_number": 5.58, "oxygen_bond_angstrom": 2.413, "share_of_its_oxygens_on_Si": 0.52, "share_of_its_oxygens_on_Hf": 0.43}, "U": {"effective_coordination_number": 4.14, "oxygen_bond_angstrom": 1.981, "share_of_its_oxygens_on_Si": 0.26, "share_of_its_oxygens_on_Hf": 0.53}}, "Si_O_Si_bridges": 39, "oxygens_on_one_Si": 18, "O_O_bonds": 0}, "structure_from_the_learned_potentials": {"cell_angstrom": [10.5, 10.5, 30.0], "elements": "O Si Si Si O O O Si O O O O O O O Si O O Si Si O O Si O O Si O O Si O Si O Si O Si O O O Si O O O O O Si Si O O O Si O O O O Si O O Si O O O O O Si O Si O Si Si Si O O O O O Hf O Hf O O Hf Hf Hf Hf Hf O O O Hf O O O O Hf O Hf O O O O O O O O O O O O O Hf O Hf Hf O Hf Hf O O O O Hf Hf O O O Hf O O Hf O Hf Hf Hf O O O Hf O O O O Hf O O La O La O O O O O La U O O O O La O O O O O U O O O U U", "tags": "11101010011010101100010010001110100001111110111101101010100001010011101011112111111121212122222122121222122212212221111121112221112222112212212111111111111111111111111111", "positions_angstrom": [[8.561, 7.45, 12.952], [6.548, 9.992, 10.29], [4.445, 6.01, 11.221], [6.634, 8.382, 7.514], [6.528, 6.195, 14.207], [3.826, 2.789, 8.829], [7.306, 9.394, 11.609], [9.465, 2.589, 8.281], [0.504, 2.255, 7.818], [9.187, 9.824, 13.33], [0.088, 6.293, 11.172], [0.215, 10.23, 7.775], [5.01, 10.015, 10.776], [9.564, 5.928, 6.094], [0.835, 0.49, 12.489], [0.152, 10.073, 6.14], [3.086, 1.338, 12.038], [7.407, 3.617, 10.807], [8.408, 1.641, 5.845], [4.251, 2.934, 7.289], [5.741, 6.997, 7.516], [4.31, 7.552, 10.817], [5.97, 5.375, 7.436], [7.142, 5.053, 6.373], [6.045, 5.745, 11.33], [5.689, 0.572, 6.107], [8.088, 7.968, 6.97], [10.138, 7.206, 8.405], [2.052, 0.261, 11.456], [3.361, 3.335, 13.695], [7.1, 5.11, 10.294], [8.391, 1.663, 7.479], [3.414, 3.669, 10.128], [6.766, 9.087, 8.956], [2.854, 0.858, 6.152], [1.548, 0.157, 5.48], [4.211, 0.313, 5.437], [1.414, 0.658, 10.002], [9.703, 7.022, 10.023], [4.495, 3.269, 11.299], [7.037, 1.019, 10.041], [8.887, 5.538, 15.147], [3.765, 5.25, 9.961], [4.683, 4.481, 6.99], [8.755, 8.842, 12.109], [7.322, 5.055, 15.167], [8.979, 10.236, 20.104], [9.377, 2.307, 9.854], [3.076, 2.492, 6.227], [7.977, 2.131, 10.74], [8.288, 6.185, 10.027], [6.43, 4.784, 8.872], [9.534, 8.542, 10.698], [9.149, 4.119, 7.885], [2.931, 4.934, 13.816], [2.651, 0.53, 7.763], [3.724, 5.754, 12.654], [9.586, 7.378, 6.871], [9.504, 0.503, 5.446], [8.792, 3.213, 5.446], [6.974, 1.133, 5.256], [1.89, 3.487, 10.546], [6.045, 9.573, 6.601], [4.274, 8.886, 11.697], [5.433, 1.809, 7.143], [8.686, 4.574, 6.391], [4.952, 8.611, 13.155], [3.235, 0.829, 17.392], [4.196, 2.378, 12.613], [1.196, 0.878, 8.396], [1.085, 10.232, 20.514], [10.424, 8.464, 5.974], [3.301, 0.716, 19.08], [1.501, 2.316, 21.158], [8.516, 2.241, 21.168], [6.572, 8.489, 20.567], [10.181, 1.242, 22.929], [3.064, 3.506, 20.628], [4.645, 7.836, 21.114], [10.198, 1.326, 18.402], [6.405, 6.945, 17.756], [10.249, 5.053, 20.795], [10.165, 1.481, 20.479], [5.438, 1.45, 19.268], [6.681, 5.021, 24.317], [8.476, 7.907, 21.131], [4.932, 8.973, 24.682], [4.792, 2.398, 21.016], [4.932, 7.605, 23.211], [5.31, 7.817, 16.22], [3.176, 3.77, 22.732], [6.68, 6.488, 22.923], [10.184, 3.77, 22.734], [10.18, 5.019, 24.32], [3.179, 1.241, 22.926], [10.012, 5.928, 13.127], [4.928, 3.724, 24.682], [1.433, 8.969, 24.683], [10.008, 8.765, 18.26], [10.18, 6.489, 22.927], [10.415, 6.611, 19.509], [1.433, 3.723, 24.694], [1.43, 0.912, 24.744], [8.43, 0.916, 24.743], [0.251, 4.546, 17.015], [8.427, 6.167, 24.741], [6.688, 3.768, 22.734], [4.932, 0.914, 24.736], [4.501, 5.053, 20.794], [4.931, 2.355, 23.21], [6.688, 9.018, 22.728], [0.895, 2.991, 17.904], [1.43, 7.604, 23.209], [1.43, 6.166, 24.741], [8.431, 7.606, 23.209], [10.317, 8.544, 20.398], [8.342, 5.093, 20.974], [8.277, 5.797, 18.144], [9.218, 0.003, 16.047], [1.917, 5.205, 20.686], [10.181, 10.266, 24.314], [3.055, 9.628, 20.522], [1.677, 7.815, 21.114], [7.2, 0.987, 18.248], [3.182, 6.49, 22.927], [6.683, 10.27, 24.313], [10.183, 9.019, 22.727], [10.402, 3.495, 19.62], [6.489, 4.568, 20.599], [7.023, 8.756, 18.622], [1.43, 2.357, 23.218], [8.433, 2.359, 23.216], [3.18, 10.266, 24.313], [8.436, 3.724, 24.693], [10.277, 1.869, 14.473], [7.9, 7.716, 16.364], [3.18, 5.018, 24.318], [6.684, 1.24, 22.924], [6.652, 9.916, 14.994], [4.932, 6.166, 24.744], [8.434, 8.973, 24.684], [3.338, 6.576, 20.104], [3.18, 9.018, 22.726], [6.398, 6.538, 19.779], [3.031, 7.736, 16.585], [5.337, 10.186, 20.315], [7.503, 1.511, 14.116], [0.65, 7.11, 16.272], [5.453, 1.664, 13.232], [3.324, 5.435, 15.306], [3.019, 8.365, 19.03], [4.217, 6.187, 18.185], [0.378, 2.906, 12.053], [6.584, 8.134, 14.546], [9.235, 4.324, 12.68], [8.588, 1.683, 12.128], [6.067, 3.444, 19.009], [2.021, 1.729, 16.751], [4.49, 4.05, 16.907], [4.659, 1.676, 17.323], [3.199, 9.952, 16.619], [1.315, 5.045, 13.541], [6.458, 5.289, 16.556], [2.695, 9.31, 11.675], [0.359, 0.121, 14.585], [6.969, 3.556, 14.839], [2.722, 3.548, 18.625], [1.197, 9.03, 14.653], [8.664, 10.226, 18.008], [9.728, 6.423, 17.206]]}, "structure_after_r2SCAN": {"cell_angstrom": [10.5, 10.5, 30.0], "elements": "O Si Si Si O O O Si O O O O O O O Si O O Si Si O O Si O O Si O O Si O Si O Si O Si O O O Si O O O O O Si Si O O O Si O O O O Si O O Si O O O O O Si O Si O Si Si Si O O O O O Hf O Hf O O Hf Hf Hf Hf Hf O O O Hf O O O O Hf O Hf O O O O O O O O O O O O O Hf O Hf Hf O Hf Hf O O O O Hf Hf O O O Hf O O Hf O Hf Hf Hf O O O Hf O O O O Hf O O La O La O O O O O La U O O O O La O O O O O U O O O U U", "tags": "11101010011010101100010010001110100001111110111101101010100001010011101011112111111121212122222122121222122212212221111121112221112222112212212111111111111111111111111111", "positions_angstrom": [[8.474, 7.491, 12.907], [6.489, 10.013, 10.254], [4.376, 6.042, 11.075], [6.634, 8.382, 7.514], [6.252, 6.187, 13.928], [3.826, 2.789, 8.829], [7.185, 9.402, 11.615], [9.465, 2.589, 8.281], [0.504, 2.255, 7.818], [9.159, 9.882, 13.202], [0.071, 6.42, 11.183], [0.215, 10.23, 7.775], [4.929, 10.039, 10.663], [9.564, 5.928, 6.094], [0.837, 0.525, 12.505], [0.152, 10.073, 6.14], [3.057, 1.361, 11.958], [7.304, 3.631, 10.834], [8.408, 1.641, 5.845], [4.251, 2.934, 7.289], [5.741, 6.997, 7.516], [4.21, 7.575, 10.641], [5.97, 5.375, 7.436], [7.142, 5.053, 6.373], [5.975, 5.826, 11.246], [5.689, 0.572, 6.107], [8.088, 7.968, 6.97], [10.138, 7.206, 8.405], [2.004, 0.296, 11.416], [3.388, 3.35, 13.654], [7.071, 5.129, 10.291], [8.391, 1.663, 7.479], [3.374, 3.686, 10.086], [6.766, 9.087, 8.956], [2.854, 0.858, 6.152], [1.548, 0.157, 5.48], [4.211, 0.313, 5.437], [1.329, 0.714, 10.002], [9.667, 7.061, 9.997], [4.46, 3.327, 11.271], [6.992, 1.034, 10.025], [8.56, 5.478, 14.935], [3.725, 5.251, 9.832], [4.683, 4.481, 6.99], [8.67, 8.863, 12.04], [6.996, 5.016, 14.869], [8.605, 10.086, 19.734], [9.318, 2.348, 9.856], [3.076, 2.492, 6.227], [7.91, 2.164, 10.724], [8.283, 6.174, 10.034], [6.43, 4.784, 8.872], [9.41, 8.59, 10.615], [9.149, 4.119, 7.885], [2.823, 4.917, 13.612], [2.651, 0.53, 7.763], [3.593, 5.77, 12.478], [9.586, 7.378, 6.871], [9.504, 0.503, 5.446], [8.792, 3.213, 5.446], [6.974, 1.133, 5.256], [1.859, 3.507, 10.522], [6.045, 9.573, 6.601], [4.154, 8.899, 11.521], [5.433, 1.809, 7.143], [8.686, 4.574, 6.391], [4.758, 8.614, 13.008], [2.848, 0.723, 17.017], [4.185, 2.371, 12.537], [1.196, 0.878, 8.396], [0.716, 10.086, 20.159], [10.424, 8.464, 5.974], [2.92, 0.571, 18.688], [1.15, 2.171, 20.787], [8.151, 2.079, 20.794], [6.207, 8.344, 20.227], [9.818, 1.087, 22.557], [2.71, 3.358, 20.257], [4.26, 7.701, 20.743], [9.85, 1.175, 18.033], [5.995, 6.811, 17.465], [9.882, 4.878, 20.466], [9.815, 1.343, 20.111], [5.08, 1.284, 18.884], [6.318, 4.866, 23.945], [8.119, 7.765, 20.764], [4.569, 8.818, 24.31], [4.442, 2.247, 20.638], [4.569, 7.45, 22.839], [5.001, 7.806, 15.937], [2.813, 3.615, 22.359], [6.317, 6.334, 22.551], [9.821, 3.615, 22.362], [9.817, 4.864, 23.948], [2.815, 1.086, 22.554], [9.938, 5.969, 13.067], [4.565, 3.568, 24.31], [1.07, 8.814, 24.311], [9.689, 8.612, 17.928], [9.816, 6.334, 22.555], [10.065, 6.455, 19.171], [1.07, 3.568, 24.322], [1.067, 0.757, 24.372], [8.067, 0.761, 24.371], [-0.125, 4.442, 16.69], [8.064, 6.012, 24.369], [6.324, 3.613, 22.362], [4.568, 0.759, 24.364], [4.143, 4.91, 20.429], [4.568, 2.2, 22.838], [6.325, 8.863, 22.356], [0.521, 2.882, 17.544], [1.067, 7.449, 22.836], [1.066, 6.011, 24.369], [8.068, 7.451, 22.837], [9.964, 8.393, 20.052], [7.978, 4.944, 20.623], [7.92, 5.68, 17.817], [8.965, -0.15, 15.796], [1.552, 5.056, 20.337], [9.818, 10.111, 23.942], [2.691, 9.477, 20.155], [1.333, 7.669, 20.738], [6.846, 0.856, 17.87], [2.819, 6.335, 22.555], [6.32, 10.114, 23.941], [9.82, 8.864, 22.355], [10.038, 3.34, 19.27], [6.123, 4.4, 20.244], [6.642, 8.63, 18.294], [1.067, 2.202, 22.846], [8.07, 2.204, 22.844], [2.817, 10.111, 23.941], [8.073, 3.569, 24.32], [10.192, 1.76, 14.485], [7.592, 7.655, 16.079], [2.816, 4.863, 23.946], [6.321, 1.085, 22.551], [6.451, 9.88, 14.842], [4.569, 6.011, 24.372], [8.071, 8.818, 24.312], [2.972, 6.43, 19.754], [2.817, 8.863, 22.354], [6.044, 6.395, 19.474], [2.698, 7.618, 16.244], [4.95, 10.043, 19.954], [7.442, 1.456, 14.061], [0.293, 6.933, 15.881], [5.4, 1.563, 13.112], [3.113, 5.473, 15.099], [2.639, 8.223, 18.652], [3.922, 6.085, 17.845], [0.296, 2.913, 12.003], [6.371, 8.116, 14.326], [9.174, 4.397, 12.532], [8.529, 1.708, 12.106], [5.695, 3.292, 18.631], [1.706, 1.705, 16.375], [4.175, 3.889, 16.543], [4.315, 1.475, 16.927], [2.597, 9.898, 16.175], [1.215, 4.932, 13.362], [6.097, 5.215, 16.236], [2.586, 9.318, 11.535], [0.306, 0.006, 14.513], [6.674, 3.52, 14.526], [2.359, 3.439, 18.261], [0.97, 8.832, 14.3], [8.302, 10.059, 17.668], [9.381, 6.326, 16.912]]}, "run_times": ["melt and quench of 2 cells with the learned potential PET-MAD, 64 runs (170 atoms): 2,102 to 7,234 s each on 4 vCPUs (AMD EPYC, Intel Xeon).", "r²SCAN relaxation, 128 runs (170 atoms): 391 to 4,549 s each on 16 vCPUs (AMD EPYC, Intel Xeon).", "HSE06 single point, 4 runs (170 atoms): 601 to 2,364 s each on 16 vCPUs (AMD EPYC, Intel Xeon)."]}